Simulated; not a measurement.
{"formula": "Ca2Au4ZnSn3", "space_group": "P-4m2", "property": "optical response and colour of a metal", "method": {"name": "r²SCAN", "program": "dft", "known_error": "In our tests on 21 metals, its reflectance near 633 nm missed the measured one by 4 percentage points in the median, but by 19 to 28 in copper, TiN and AuAl₂, and in an earlier test by 38 in VN."}, "notes": ["The spectrum is that of independent particles, without local fields or spin–orbit coupling. The free electrons' damping isn't calculated, but taken as 0.1 eV. The transitions between bands are smeared by 0.1 eV, and their lifetimes, which would smooth peaks and dips, are left out.", "A reflectance is a flat surface's at normal incidence, and the colour is that of its mirror reflection in daylight. They and ε are means over polarisations. The film is free-standing and has that mean ε, and the sunlight is AM1.5G. The sphere is far smaller than the wavelength, and a value for a range is a mean over photon energy. The dip is the lowest clear local minimum from 390 to 750 nm, and its place is only rough.", "r²SCAN puts the filled d bands of Au too high, so any transitions from them begin too low, in a true metal by some tenths of an eV.", "The lowest plasmon is taken as the first energy at which ε₁ rises through zero with an ε₂ under 2, or under 5 if that zero is sharp. The strongest peak of energy loss can lie far higher. Over 8 eV ε₁ often grazes zero, so the plasmon can be many eV wide, and another zero could have counted. Its energy hasn't been tested against measurement."], "values": {"unscreened_plasma_energy_of_free_electrons_eV": 5.24, "polarisation_of_plasmon_and_onset": "none, as they are those of the mean ε", "lowest_plasmon_eV": 11.15, "interband_onset_eV": null, "reflectance_percent": {"450 nm": 51, "550 nm": 58, "633 nm": 56, "650 nm": 55}, "permittivity_at_633_nm": {"ε1": -3.6, "ε2": 16}, "dip_in_reflectance": {"wavelength_nm": 670, "reflectance_percent": 54}, "interband_ε2": {"0.5 eV": 67, "0.75 eV": 39, "1 eV": 19, "1.25 eV": 17, "1.5 eV": 16, "2 eV": 15, "3 eV": 10, "5 eV": 5.8}, "plasmonic_quality_−ε1/ε2_at_633_nm": 0.22, "colour_CIELAB": {"L*": 80, "a*": -3, "b*": 5, "C*": 6}, "sunlight_absorbed_by_an_opaque_piece_percent": 37, "daylight_through_a_10_nm_film_percent": 28, "width_of_hyperbolic_range_eV": 0.0, "absorption_of_a_small_sphere_in_water_um2_per_um3": {"400 to 700 nm": 21, "700 to 1350 nm": 6.4}, "mean_interband_ε2_from_800_to_2500_nm": 29}, "structure": {"cell": {"a": 4.494, "c": 11.403}, "sites": [["Ca", "2g", 0, 0.5, 0.2481], ["Au", "1a", 0, 0, 0], ["Au", "1b", 0.5, 0.5, 0], ["Au", "2g", 0, 0.5, 0.6305], ["Zn", "1c", 0.5, 0.5, 0.5], ["Sn", "1d", 0, 0, 0.5], ["Sn", "2g", 0, 0.5, 0.8622]], "relaxed_in": "r²SCAN", "starting_structure": "a calculated one from the Alexandria database"}, "ground_state": {"method": "r²SCAN", "program": "dft", "energy_above_hull_meV_per_atom": 47, "magnetic_order": "none"}, "notes_on_the_results": {"notes": ["The free electrons' plasma energy is 5.24 eV (5.3 across c and 5.2 along c). With the transitions between bands, the lowest plasmon lies at 11.15 eV, where the mean ε₁ rises through zero and ε₂, with the free electrons' part, is 1.3.", "The mean ε₂ of the transitions between bands is already over 1 at 0.3 eV, the lowest energy that is looked at, so no onset is given. A clear window, in which it stays under 1 just above the plasmon, is looked for only where the plasmon lies under 5 eV.", "At 633 nm, by axis, ε is −0.61 + 18i across c and −9.5 + 14i along c. Depending on the polarisation, it reflects 52% across c and 65% along c, a contrast of 12 points by the unrounded values.", "The absorption of a small sphere of it in water has no strong, clear peak between 0.5 and 5 eV, but rises to 89 μm² per μm³ by 5 eV. The sphere's plasmon needs ε₁ near −3.5 and a small ε₂.", "From 1.76 eV to 1.91 eV, ε₁ is negative for one polarisation and positive for another, and that is the widest of several such stretches. But to count as hyperbolic it has to be larger in size than ε₂ in both, and no such range is 0.05 eV wide. Within that stretch it comes nearest at 1.84 eV, where ε is 1.0 + 17i across c and −7.6 + 12i along c."]}, "run_times": {"this_property": ["r²SCAN single point with independent-particle optics (10 atoms, 256 k-points, 128-point k-mesh for the optics, 153 bands, k·p interpolation between the k-points): 2.2 min on 4 vCPUs (AMD EPYC)."]}}